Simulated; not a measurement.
{"reaction": "As(SH)3 → As(SH)2 + SH", "what": "Loss of SH from tris(sulfanyl)arsine as a radical, in the gas", "ligands": {"SH": "sulfanyl"}, "about": "Each species is calculated as one uncharged molecule in vacuum, in its lowest form found, whatever its form in a real solid, liquid or vapour. Molecules are chosen to fill series, and some have never been made.", "series": ["Loss of SH from M(SH)3 as a radical, in the gas", "Loss of X from AsX3 as a radical, in the gas", "Loss of SH from As(SH)Z2 as a radical, in the gas"], "method": {"program": "The DFT code, in Gaussian basis sets, with all electrons and scalar relativity (X2C).", "structures": "Shapes, conformers and spins were searched with the learned potential OrbMol-v2. The lowest few of each spin were then relaxed in PBE0-D3(BJ), which also gave the harmonic vibrations. That used x2c-TZVPPall on C and H, and the energies' basis on other atoms.", "energies": "Single points on those structures, each with a search for lower electronic states, in x2c-TZVPPall (quadruple zeta from K on) with added diffuse functions, and with no counterpoise correction. Open shells are unrestricted, and so is a singlet where that lowers it. Each species has the spin that is lowest in ωB97M-V, which is the main method. ωB97M(2) is a double hybrid.", "CCSD(T)": "On restricted Hartree–Fock orbitals, in x2c-TZVPPall, plus MP2's change on going to x2c-QZVPPall with added diffuse functions. Hf to Hg instead have cc-pwCVTZ-PP and cc-pwCVQZ-PP, with core potentials. The valence is correlated, with any shells just under it, and the rest is frozen. It isn't extrapolated to a complete basis.", "thermal_terms": "An ideal gas at 1 bar, of rigid rotors with PBE0-D3(BJ)'s unscaled harmonic vibrations. The entropy of modes under about 100 cm⁻¹ is damped by Grimme's formula. Only one conformer counts, so entropies and free energies of floppy molecules are rough. All the methods share these terms, and the spin–orbit shift.", "charges_and_bond_orders": "Intrinsic charges and spin populations come from the DFT code's own form of intrinsic atomic orbitals, and bond orders are Wiberg–Mayer indices in similar orbitals.", "spin_orbit_coupling": "Only degenerate radicals' first-order lowering is counted, from their PBE0 orbitals, or for a free atom from the DFT code's built-in PBE atom."}, "check_against_measurements": "This reaction counts as unchecked, as the check had too few cases like it. On 36 measured main-group bond enthalpies (nearly all to H, halogens or alkyls, and none of them to Ga or In), ωB97M-V is off by a mean of 10 kJ/mol (3.1%), and passes the marks that were set beforehand.", "check_of_the_search": "Of 139 random reactions that were searched again, with 2.5 times the effort and other random starts, 0 of 263 species and 2 of 32 saddles came out over 4 kJ/mol lower. The largest fall in a barrier was 41 kJ/mol (13%). The reaction enthalpies moved by a mean of 0.1 kJ/mol (0.04%). That leaves out 1 whose repeat hadn't ended.", "products_less_reactants": {"enthalpy_at_298_K_kJ_per_mol": {"ωB97M-V": 238.4, "PBE0-D3(BJ)": 241.0, "r²SCAN-D4": 233.2, "ωB97M(2)": 243.3, "CCSD(T)": 234.9}, "agreement": "The 5 values agree on its sign. They span 10 kJ/mol, or 4% of ωB97M-V's.", "its_parts_kJ_per_mol": {"ωB97M-V electronic energy": 247.0, "spin–orbit shift": -2.3, "PBE0-D3(BJ) zero-point energy": -9.6, "heating to 298 K": 3.3}, "PBE0-D3(BJ)_entropy_at_298_K_J_per_mol_K": 158, "ωB97M-V_Gibbs_energy_at_1_bar_kJ_per_mol": {"298 K": 191, "500 K": 159, "700 K": 127}, "D3(BJ)_dispersion's_part_of_PBE0's_value_kJ_per_mol": 9.8}, "the_broken_bond_in_PBE0-D3(BJ)": {"ligand": "SH", "distances_Å": {"As–S": 2.245}, "bond_order": 0.97, "relaxed_force_constant_N_per_m": 193, "ligand's_intrinsic_charge_e": -0.16, "ligand's_Bader_charge_e": -0.3, "electronic_energy_to_part_the_unrelaxed_fragments_kJ_per_mol": 255, "their_relaxation_afterwards_kJ_per_mol": {"the rest": -5, "the ligand": 0}}, "ceilings_on_the_rate": {"method": "A rough ceiling, as no path was searched: the equilibrium constant, times the rate at which the two products would rejoin if every collision of hard spheres 5 Å across did so, and at most kT/h. A barrier to rejoining, a change of spin or the need to line up makes the real rate lower, perhaps by powers of ten. It's the forward rate alone, in the high-pressure limit, so a small molecule at a reactor's pressure can be far slower, and a surface far faster. The rates aren't checked against measurements, and an error of 10 kJ/mol changes one 8-fold at 300 °C. The methods share their entropies, whose error can be tenfold too, and isn't in the spread.", "200 °C": {"log10_of_the_rate_per_s": {"ωB97M-V": -8.1, "PBE0-D3(BJ)": -8.4, "r²SCAN-D4": -7.6, "ωB97M(2)": -8.7, "CCSD(T)": -7.8}, "spread_across_methods_in_powers_of_ten": 1.1, "in_ωB97M-V": {"set_by": "the products' parting", "ΔH_kJ_per_mol": 238, "log10_of_the_prefactor_of_exp(−ΔH/RT)_per_s": 18.1}}, "300 °C": {"log10_of_the_rate_per_s": {"ωB97M-V": -3.6, "PBE0-D3(BJ)": -3.8, "r²SCAN-D4": -3.1, "ωB97M(2)": -4.0, "CCSD(T)": -3.3}, "spread_across_methods_in_powers_of_ten": 0.9, "in_ωB97M-V": {"set_by": "the products' parting", "ΔH_kJ_per_mol": 237, "log10_of_the_prefactor_of_exp(−ΔH/RT)_per_s": 18.0}}, "400 °C": {"log10_of_the_rate_per_s": {"ωB97M-V": -0.4, "PBE0-D3(BJ)": -0.6, "r²SCAN-D4": 0.0, "ωB97M(2)": -0.8, "CCSD(T)": -0.1}, "spread_across_methods_in_powers_of_ten": 0.8, "in_ωB97M-V": {"set_by": "the products' parting", "ΔH_kJ_per_mol": 236, "log10_of_the_prefactor_of_exp(−ΔH/RT)_per_s": 17.9}}}, "species": [{"species": "As(SH)3", "name": "tris(sulfanyl)arsine", "formula": "H3AsS3", "spin": "singlet", "starts_relaxed": {"by the learned potential": 32, "by DFT, until clearly higher": 5}, "in_PBE0-D3(BJ)": {"bonds_to_the_centre": [{"ligand": "SH", "count": 3, "distances_Å": {"As–S": 2.245}, "bond_order": 0.97, "relaxed_force_constant_N_per_m": 193, "ligand's_intrinsic_charge_e": -0.16}], "angles_degrees": {"S–As–S": [97]}, "centre's_charge_e": {"intrinsic": 0.47, "Bader": 0.9}, "dipole_moment_D": 2.21, "highest_filled_level_eV": -6.99, "orbital_gap_eV": 5.8, "zero_point_energy_kJ_per_mol": 75.1, "entropy_at_298_K_J_per_mol_K": 367, "strongest_harmonic_infrared_bands_[cm⁻¹,km/mol]": [[105, 14], [186, 12], [272, 13], [378, 74], [391, 6]], "atoms_Å": "As 0.000 0.000 0.000; S -0.010 -0.113 -2.242; H -0.680 -1.279 -2.260; S 0.776 2.101 0.154; H -0.456 2.641 0.191; S 1.974 -1.025 0.303; H 1.810 -1.123 1.634"}}, {"species": "As(SH)2", "name": "bis(sulfanyl)arsenic", "formula": "H2AsS2", "spin": "doublet", "⟨S²⟩_in_ωB97M-V": 0.754, "starts_relaxed": {"by the learned potential": 32, "by DFT, until clearly higher": 5}, "in_PBE0-D3(BJ)": {"bonds_to_the_centre": [{"ligand": "SH", "count": 2, "distances_Å": {"As–S": 2.224}, "bond_order": 1.12, "relaxed_force_constant_N_per_m": 215, "ligand's_intrinsic_charge_e": -0.11}], "angles_degrees": {"S–As–S": [93]}, "centre's_charge_e": {"intrinsic": 0.21, "Bader": 0.57}, "centre's_intrinsic_spin_population": 0.81, "dipole_moment_D": 1.53, "highest_filled_level_eV": -5.63, "orbital_gap_eV": 2.91, "zero_point_energy_kJ_per_mol": 49.3, "entropy_at_298_K_J_per_mol_K": 329, "strongest_harmonic_infrared_bands_[cm⁻¹,km/mol]": [[172, 31], [394, 38], [407, 9], [729, 3], [2701, 6]], "atoms_Å": "As 0.000 0.000 0.000; S -0.823 -0.010 -2.066; H 0.390 0.100 -2.634; S -1.914 0.694 0.894; H -1.615 0.206 2.109"}}, {"species": "SH", "name": "sulfanyl radical", "formula": "HS", "smiles": "[SH]", "spin": "doublet", "⟨S²⟩_in_ωB97M-V": 0.753}], "run_times": ["search over shapes, conformers and spins, with the learned potential OrbMol-v2, 3 runs (2 to 7 atoms): 11 to 35 s each on 4 vCPUs (AMD EPYC).", "PBE0-D3(BJ) relaxations and vibrations, in the DFT code, 3 runs (2 to 7 atoms): 5 to 328 s each on 4 vCPUs (AMD EPYC).", "single points in four functionals, with PBE0's charges and bond orders, in the DFT code, 3 runs (2 to 7 atoms): 8 to 60 s each on 4 vCPUs (AMD EPYC).", "CCSD(T) in a triple-zeta basis, and MP2 in a quadruple-zeta one, in the DFT code, 2 runs (5 to 7 atoms): 21 to 32 s each on 8 vCPUs (AMD EPYC, Intel Xeon).", "CCSD(T) in a triple-zeta basis, and MP2 in a quadruple-zeta one, in the DFT code (2 atoms): 4 s on 4 vCPUs (AMD EPYC).", "PBE0-D3(BJ) single points of the two unrelaxed fragments, in the DFT code (5 atoms): 6 s on 4 vCPUs (AMD EPYC)."]}